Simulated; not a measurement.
{"formula": "BaCu2AlS4", "space_group": "I222", "property": "Bader charges", "method": {"name": "r²SCAN, with Bader's analysis of the density", "program": "our DFT code", "known_error": "In our tests on over 100 crystals, our DFT code's and VASP's mean charges of an element differed by 0.01 e in the median, and by about 0.3 e at most, in perchlorates, where our DFT code's match a calculation with all the electrons."}, "notes": ["A Bader charge is not an oxidation state: in a salt it's usually smaller, and in an alloy it also counts how the atoms share the space.", "Our own script averages the atoms' charges, and gives any maximum of the density on a bond between two like atoms of a non-metal or metalloid to those atoms.", "Electrons between the atoms, as in an electride, count as an atom's unless the density has a maximum there."], "caution": "The crystal's structure or ground state is in some doubt; see the notes after the results.", "values": {"mean_charges_e": {"Ba": 1.52, "Cu": 0.55, "Al": 2.35, "S": -1.24}, "mean_basin_volumes_Å3": {"Ba": 25.7, "Cu": 15.1, "Al": 5.1, "S": 29.1}}, "structure": {"cell": {"a": 6.259, "b": 7.127, "c": 7.968}, "sites": [["Ba", "2a", 0, 0, 0], ["Cu", "4j", 0, 0.5, 0.1593], ["Al", "2c", 0, 0, 0.5], ["S", "8k", 0.2149, 0.1784, 0.3382]], "relaxed_in": "r²SCAN", "starting_structure": "a calculated one from the Alexandria database"}, "ground_state": {"method": "r²SCAN", "program": "our DFT code", "energy_above_hull_meV_per_atom": 78, "magnetic_order": "antiferromagnetic", "kind_of_order_is_decided_in_this_method": false}, "notes_on_the_results": {"notes": ["The remaining notes are on the crystal's structure and ground state.", "The magnetic order is undecided, since the lowest states are too close to rank with confidence. DFT often gives a metal weak moments that the real one lacks, so this one's may not be real.", "The ground state's bands, in r²SCAN, touch or overlap only slightly, and that functional can close a real gap."]}, "run_times": {"this_property": ["Our DFT code, r²SCAN single point with Bader charges (16 atoms, 256 k-points, spin-polarised): 34 s on 16 vCPUs (AMD EPYC)."]}}